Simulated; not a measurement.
{"material": "amorphous SiO₂/largely crystalline HfO₂ with an oxide layer of 50% Cs and 50% Nb", "family": "dipole layers between amorphous silica and largely crystalline hafnia", "design": {"dopant": "Cs", "codopant": "Nb", "share": 50}, "added_cations_1e14_per_cm2": {"Cs": 3.63, "Nb": 3.63}, "method": "Learned potentials made this structure. NEP89 quenched the two films, and PET-MAD relaxed them, and then, with every mass set to 25 u, melted the middle of the stack at 5000 K, held it at 3200 K for 4.5 ps, cooled it to 1400 K in 9 ps and then to 100 K, and relaxed it. r²SCAN at 500 eV (PAW, Γ point, dipole correction) then relaxed it for up to 12 steps, towards 0.12 eV/Å. Atoms tagged 0 stayed where the potentials put them, and those tagged 2 moved as one body. The undoped stacks' and crystalline oxides' values were calculated beforehand in the DFT code, with the same PAW files. A threshold shift is the vacuum step of a blank, which is the same stack with a layer of HfO₂, less this stack's.", "check_against_measurements": "This method missed its check: for six elements, differences between mean shifts were 0.32 V off, where 0.25 was allowed and predicting no change gives 0.44. That supports a large change's direction, and not its size. The other quantities are unchecked. No measured shift was compared for Cs. No measured shift was compared for Nb.", "limits": "There is no silicon channel, gate metal or fixed charge, and the layer was put at the interface by hand. The potentials have no explicit long-range electrostatics. PET-MAD's energies favour large dipoles more than r²SCAN's do, so it probably exaggerates differences between layers. The slab's free faces can set its gap. The melt's height is fixed by an assumed volume for each oxide, which the added thickness mostly repeats.", "note": "This is one small glass. Its step scatters from glass to glass by 0.6 to 1.2 V, depending on the layer, so only the mean of many is a prediction. A state's shares are as the DFT code divides it among the atoms, and another division would give other shares.", "zero_of_the_shifts": "The blank only adds HfO₂ to HfO₂, which should shift nothing, yet its vacuum step lies 0.26 ± 0.05 V from that of the stack with no layer, for an unknown cause. So the zero of these shifts is unsure by about that much, and those from the blank were mostly more negative than the measured ones.", "threshold_shift_of_all_cells_V": {"mean": -1.12, "standard_error": 0.103, "cells": 126, "mean_from_the_stack_with_no_layer": -0.86}, "r2SCAN": {"vacuum_step_hafnia_less_silica_eV": 0.083, "slab_gap_eV": 3.504, "highest_filled_state_shares": {"Si": 0.0, "O": 0.95, "Hf": 0.05, "Cs": 0.0, "Nb": 0.0}, "lowest_empty_state_shares": {"Si": 0.01, "O": 0.35, "Hf": 0.04, "Cs": 0.02, "Nb": 0.59}, "threshold_shift_V": -1.995, "largest_force_left_eV_per_angstrom": 0.112, "dopants": {"Cs": {"effective_coordination_number": 7.12, "oxygen_bond_angstrom": 3.147, "share_of_its_oxygens_on_Si": 0.59, "share_of_its_oxygens_on_Hf": 0.45}, "Nb": {"effective_coordination_number": 4.82, "oxygen_bond_angstrom": 1.94, "share_of_its_oxygens_on_Si": 0.2, "share_of_its_oxygens_on_Hf": 0.7}}, "Si_O_Si_bridges": 44, "oxygens_on_one_Si": 8, "O_O_bonds": 0}, "structure_from_the_learned_potentials": {"cell_angstrom": [10.5, 10.5, 30.0], "elements": "Si Si O O O O Si Si O Si Si Si O O Si O O O O O Si Si Si O Si Si O O Si Si O Si O O O O O Si Si O O O O O O O O O O O Si O Si O O O Si O O O Si O O O O O O O O Si Si O O O O O O O O Hf Hf O Hf Hf O O Hf O O Hf Hf O O O Hf O O O O O O O Hf O O Hf Hf Hf Hf O O Hf Hf O O O Hf Hf O O O O O O Hf O O Hf Hf O O O O Hf O O Hf O O O Hf O Hf O O Cs O O Nb Nb Nb O Cs O O Nb O O O O Cs Cs O O", "tags": "01010001011101111101010101100000111011110001101110110101101000011001101012222211222222211221121212121111111222211221222111212212121221111122111111111111111111111111", "positions_angstrom": [[0.085, 1.847, 6.218], [1.014, 8.11, 9.178], [5.733, 1.923, 8.881], [1.546, 3.099, 11.594], [9.48, 2.924, 5.587], [9.494, 8.159, 6.158], [8.336, 3.964, 6.214], [2.241, 10.179, 11.025], [6.788, 7.422, 5.929], [2.824, 2.372, 10.921], [6.891, 2.132, 10.041], [5.444, 1.534, 12.563], [6.843, 3.628, 5.64], [2.805, 7.442, 11.661], [4.207, 8.181, 11.123], [1.973, 6.26, 13.716], [5.364, 7.958, 12.171], [1.989, 10.467, 12.57], [8.656, 5.58, 6.11], [9.992, 9.909, 12.941], [0.212, 9.227, 6.51], [0.356, 4.094, 11.096], [4.4, 2.756, 8.486], [9.522, 4.121, 12.028], [8.275, 7.118, 6.59], [8.797, 7.215, 9.71], [1.204, 9.08, 10.465], [4.267, 8.167, 5.147], [3.259, 9.254, 5.897], [3.869, 7.798, 8.266], [1.657, 8.867, 5.786], [5.261, 3.991, 5.9], [7.292, 4.87, 12.972], [8.203, 5.984, 10.609], [3.776, 9.708, 10.858], [4.216, 2.88, 5.275], [6.436, 1.251, 11.307], [7.021, 3.831, 14.26], [9.282, 8.58, 12.313], [3.573, 3.286, 9.784], [1.594, 2.156, 5.669], [10.28, 0.24, 6.022], [2.362, 7.375, 8.693], [4.699, 7.674, 9.654], [5.247, 7.622, 19.273], [8.092, 7.309, 8.21], [8.352, 1.695, 9.472], [2.222, 1.068, 10.198], [7.121, 3.651, 10.641], [3.715, 9.208, 7.468], [8.052, 4.666, 11.546], [8.788, 8.512, 10.724], [5.203, 6.975, 5.826], [7.966, 8.318, 13.214], [8.313, 3.641, 7.795], [8.39, 3.377, 14.992], [0.867, 10.358, 13.763], [0.012, 2.103, 7.82], [10.382, 6.981, 9.395], [4.516, 6.73, 7.266], [3.172, 1.799, 5.946], [5.078, 5.465, 5.201], [3.427, 1.845, 7.557], [1.162, 5.496, 11.227], [10.213, 3.712, 9.666], [3.462, 0.288, 5.39], [4.916, 3.97, 7.513], [6.287, 4.483, 15.534], [6.071, 2.667, 13.545], [9.313, 2.744, 8.688], [1.434, 6.727, 12.233], [0.502, 9.185, 8.128], [2.89, 9.571, 21.122], [4.258, 4.269, 23.04], [1.781, 2.514, 24.798], [4.59, 6.018, 24.852], [9.84, 2.511, 24.852], [1.781, 6.016, 24.799], [2.755, 0.901, 19.098], [6.118, 8.957, 13.817], [3.147, 9.515, 23.325], [7.03, 9.517, 24.796], [5.735, 7.764, 24.426], [0.484, 4.261, 24.428], [4.258, 0.766, 23.041], [1.73, 7.766, 22.839], [0.483, 7.762, 24.426], [10.475, 7.766, 19.03], [7.842, 0.784, 19.196], [0.486, 0.762, 24.428], [8.398, 9.514, 23.325], [4.525, 8.089, 14.787], [2.858, 6.026, 21.207], [9.51, 0.763, 23.04], [1.438, 0.725, 20.644], [6.98, 7.762, 22.839], [2.409, 6.871, 16.475], [1.781, 9.514, 24.798], [8.107, 9.545, 21.162], [7.032, 6.017, 24.799], [8.001, 7.723, 19.282], [5.4, 9.765, 17.668], [1.323, 4.288, 20.709], [0.336, 9.487, 20.893], [9.177, 2.667, 17.388], [6.681, 7.712, 20.731], [9.337, 2.432, 19.477], [3.147, 6.018, 23.325], [5.733, 0.765, 24.427], [4.589, 9.515, 24.852], [7.028, 2.514, 24.797], [9.271, 9.495, 19.421], [4.029, 6.016, 19.613], [9.841, 6.012, 24.85], [1.73, 4.265, 22.842], [1.467, 9.012, 14.634], [8.397, 2.512, 23.326], [8.398, 6.013, 23.325], [4.587, 2.518, 24.853], [10.428, 0.726, 19.176], [5.152, 0.93, 19.48], [8.106, 2.52, 21.203], [9.508, 4.261, 23.041], [5.588, 5.891, 21.037], [3.147, 2.517, 23.325], [6.98, 0.764, 22.841], [2.853, 2.527, 21.23], [5.732, 4.266, 24.428], [4.014, 2.576, 19.664], [6.978, 4.266, 22.842], [6.882, 9.978, 15.378], [1.73, 0.767, 22.84], [9.508, 7.764, 23.038], [9.326, 6.09, 19.359], [2.69, 4.283, 19.206], [0.327, 6.084, 20.881], [4.219, 9.485, 19.444], [5.577, 2.676, 21.13], [4.259, 7.767, 23.038], [9.84, 9.512, 24.852], [6.666, 0.789, 20.801], [8.095, 5.812, 21.051], [1.431, 7.81, 20.652], [8.566, 5.394, 17.424], [5.606, 9.471, 20.924], [4.476, 5.066, 12.31], [6.591, 2.003, 16.996], [0.005, 7.457, 12.466], [7.758, 3.734, 16.931], [2.709, 7.609, 14.947], [6.632, 4.225, 20.699], [2.822, 7.776, 19.207], [9.436, 7.642, 15.806], [0.879, 1.093, 14.693], [0.361, 2.482, 20.926], [6.964, 0.123, 17.156], [5.234, 0.145, 13.304], [8.574, 9.687, 17.476], [3.986, 2.114, 12.04], [5.179, 4.285, 19.225], [3.619, 1.066, 15.851], [0.749, 3.722, 15.686], [7.626, 3.82, 19.138], [10.314, 4.262, 19.26]]}, "structure_after_r2SCAN": {"cell_angstrom": [10.5, 10.5, 30.0], "elements": "Si Si O O O O Si Si O Si Si Si O O Si O O O O O Si Si Si O Si Si O O Si Si O Si O O O O O Si Si O O O O O O O O O O O Si O Si O O O Si O O O Si O O O O O O O O Si Si O O O O O O O O Hf Hf O Hf Hf O O Hf O O Hf Hf O O O Hf O O O O O O O Hf O O Hf Hf Hf Hf O O Hf Hf O O O Hf Hf O O O O O O Hf O O Hf Hf O O O O Hf O O Hf O O O Hf O Hf O O Cs O O Nb Nb Nb O Cs O O Nb O O O O Cs Cs O O", "tags": "01010001011101111101010101100000111011110001101110110101101000011001101012222211222222211221121212121111111222211221222111212212121221111122111111111111111111111111", "positions_angstrom": [[0.085, 1.847, 6.218], [0.993, 8.086, 9.176], [5.733, 1.923, 8.881], [1.527, 2.973, 11.578], [9.48, 2.924, 5.587], [9.494, 8.159, 6.158], [8.336, 3.964, 6.214], [2.19, 10.089, 11.097], [6.788, 7.422, 5.929], [2.82, 2.276, 10.895], [6.897, 2.055, 10.023], [5.442, 1.322, 12.448], [6.843, 3.628, 5.64], [2.707, 7.238, 11.642], [4.118, 7.981, 11.159], [1.736, 6.233, 13.775], [5.264, 7.639, 12.188], [1.833, 10.422, 12.611], [8.656, 5.58, 6.11], [9.816, 9.861, 12.898], [0.212, 9.227, 6.51], [0.303, 3.958, 11.143], [4.4, 2.756, 8.486], [9.448, 3.932, 12.039], [8.275, 7.118, 6.59], [8.762, 7.138, 9.726], [1.157, 9.012, 10.492], [4.267, 8.167, 5.147], [3.259, 9.254, 5.897], [3.869, 7.798, 8.266], [1.657, 8.867, 5.786], [5.261, 3.991, 5.9], [7.252, 4.711, 13.023], [8.212, 5.866, 10.618], [3.701, 9.535, 11.032], [4.216, 2.88, 5.275], [6.434, 1.058, 11.196], [6.943, 3.582, 14.23], [9.142, 8.497, 12.326], [3.547, 3.234, 9.783], [1.594, 2.156, 5.669], [10.28, 0.24, 6.022], [2.362, 7.375, 8.693], [4.674, 7.658, 9.656], [4.552, 7.086, 19.315], [8.092, 7.309, 8.21], [8.363, 1.663, 9.438], [2.257, 0.939, 10.201], [7.071, 3.552, 10.665], [3.715, 9.208, 7.468], [7.999, 4.554, 11.574], [8.656, 8.428, 10.734], [5.203, 6.975, 5.826], [7.855, 8.188, 13.254], [8.313, 3.641, 7.795], [8.199, 3.086, 15.097], [0.65, 10.327, 13.764], [0.012, 2.103, 7.82], [10.356, 6.96, 9.396], [4.516, 6.73, 7.266], [3.172, 1.799, 5.946], [5.078, 5.465, 5.201], [3.427, 1.845, 7.557], [1.034, 5.379, 11.291], [10.202, 3.679, 9.675], [3.462, 0.288, 5.39], [4.916, 3.97, 7.513], [6.002, 4.106, 15.434], [6.11, 2.42, 13.418], [9.313, 2.744, 8.688], [1.298, 6.638, 12.247], [0.502, 9.185, 8.128], [2.183, 9.025, 21.174], [3.511, 3.711, 23.117], [1.034, 1.956, 24.875], [3.844, 5.461, 24.928], [9.093, 1.953, 24.929], [1.035, 5.458, 24.875], [2.044, 0.371, 19.179], [5.958, 8.74, 13.811], [2.401, 8.958, 23.402], [6.283, 8.959, 24.873], [4.988, 7.207, 24.503], [-0.263, 3.703, 24.504], [3.511, 0.209, 23.118], [0.983, 7.208, 22.916], [-0.264, 7.204, 24.503], [9.789, 7.195, 19.11], [7.137, 0.278, 19.252], [-0.261, 0.204, 24.504], [7.652, 8.956, 23.401], [4.267, 7.918, 14.701], [2.139, 5.455, 21.273], [8.763, 0.205, 23.117], [0.732, 0.165, 20.728], [6.234, 7.204, 22.916], [2.166, 6.819, 16.512], [1.034, 8.956, 24.875], [7.37, 9.014, 21.229], [6.285, 5.459, 24.876], [7.313, 7.151, 19.402], [4.82, 9.314, 17.693], [0.632, 3.735, 20.798], [-0.375, 8.914, 20.999], [8.623, 2.125, 17.482], [5.955, 7.167, 20.808], [8.661, 1.89, 19.589], [2.4, 5.46, 23.402], [4.986, 0.207, 24.504], [3.843, 8.957, 24.928], [6.281, 1.956, 24.873], [8.59, 8.908, 19.536], [3.334, 5.472, 19.688], [9.094, 5.454, 24.926], [0.983, 3.707, 22.918], [1.204, 9.001, 14.673], [7.65, 1.954, 23.403], [7.651, 5.455, 23.401], [3.841, 1.96, 24.93], [9.717, 0.16, 19.296], [4.454, 0.387, 19.539], [7.366, 1.98, 21.259], [8.761, 3.703, 23.118], [4.863, 5.346, 21.104], [2.401, 1.959, 23.401], [6.233, 0.206, 22.917], [2.128, 1.982, 21.3], [4.986, 3.708, 24.505], [3.303, 2.023, 19.749], [6.231, 3.708, 22.919], [6.463, 9.67, 15.469], [0.984, 0.209, 22.917], [8.762, 7.206, 23.114], [8.622, 5.513, 19.472], [1.996, 3.74, 19.264], [-0.395, 5.524, 20.985], [3.517, 8.94, 19.499], [4.856, 2.135, 21.193], [3.512, 7.209, 23.115], [9.093, 8.954, 24.928], [5.95, 0.248, 20.874], [7.362, 5.242, 21.153], [0.724, 7.24, 20.739], [8.069, 4.914, 17.488], [4.879, 8.927, 20.974], [4.233, 4.877, 12.987], [6.061, 1.612, 17.041], [-0.12, 7.398, 12.428], [7.287, 3.254, 16.964], [2.445, 7.589, 14.993], [5.932, 3.684, 20.752], [2.121, 7.216, 19.301], [9.201, 7.245, 15.947], [0.637, 1.098, 14.649], [-0.356, 1.927, 21.034], [6.396, -0.317, 17.297], [5.212, -0.066, 13.184], [7.933, 9.117, 17.594], [3.989, 1.973, 11.997], [4.497, 3.732, 19.284], [3.433, 0.986, 15.643], [0.417, 3.41, 16.286], [7.004, 3.388, 19.192], [9.66, 3.701, 19.359]]}, "run_times": ["melt and quench of 2 cells with the learned potential PET-MAD, 64 runs (164 atoms): 2,175 to 7,073 s each on 4 vCPUs (AMD EPYC, Intel Xeon).", "r²SCAN relaxation, 127 runs (164 atoms): 113 to 1,420 s each on 16 vCPUs (AMD EPYC, Intel Xeon).", "HSE06 single point, 4 runs (164 atoms): 481 to 994 s each on 16 vCPUs (AMD EPYC, Intel Xeon)."]}